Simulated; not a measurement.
{"formula": "Dy4RhIn", "space_group": "F-43m", "property": "Bader charges", "method": {"name": "r²SCAN, with Bader's analysis of the density", "program": "our DFT code", "known_error": "In our tests on ten compounds of lanthanides with 4f in the core, our DFT code's charge on the lanthanide was 0.03 to 0.08 e higher than VASP's, and no other element's differed by more."}, "notes": ["Sites are numbered by element in the order of the structure's list, and are given only where an element's atoms differ by 0.05 e or more.", "A Bader charge is not an oxidation state: in a salt it's usually smaller, and in an alloy it also counts how the atoms share the space.", "Our own script averages the atoms' charges, and gives any maximum of the density on a bond between two like atoms of a non-metal or metalloid to those atoms.", "Electrons between the atoms, as in an electride, count as an atom's unless the density has a maximum there.", "The remaining notes are on the crystal's structure and ground state.", "Dy is calculated as trivalent, with its 4f electrons held in the core, so their moment and levels are left out. Its PAW file is pslibrary's, regenerated with an added f projector that was set by agreement with VASP."], "values": {"mean_charges_e": {"Dy": 0.99, "Rh": -2.42, "In": -1.5}, "charges_of_unlike_sites_e": {"Dy1": 1.22, "Dy2": 0.76, "Dy3": 1.06}, "mean_basin_volumes_Å3": {"Dy": 22.5, "Rh": 31.7, "In": 34.3}, "electrons_outside_the_atoms_per_formula_unit": null}, "structure": {"cell": {"a": 13.578}, "sites": [["Dy", "16e", 0.0992, 0.0992, 0.0992], ["Dy", "24f", 0.3115, 0, 0], ["Dy", "24g", 0.5606, 0.25, 0.25], ["Rh", "16e", 0.8922, 0.8922, 0.8922], ["In", "16e", 0.3327, 0.3327, 0.3327]], "relaxed_in": "r²SCAN", "starting_structure": "a calculated one from the Materials Project"}, "ground_state": {"method": "r²SCAN", "program": "our DFT code", "energy_above_hull_meV_per_atom": 0, "magnetic_order_without_4f_moments": "none"}, "notes_on_the_results": {"notes": ["The density has maxima away from the nuclei, whose electrons belong to no atom.", "Some maxima of the density away from the nuclei are so faint that a small change of the density could remove them, so we give no value for the electrons outside the atoms. Summed over a formula unit's atoms, the charges equal the number of those electrons, so the mean charges share that doubt.", "The remaining notes are on the crystal's structure and ground state.", "In r²SCAN the crystal came out without moments, but a metal with much Dy can have a lower state with weak 5d moments, as the element has. Its formation energy, and any height above the hull, would then be slightly too high."]}, "run_times": {"this_property": ["Our DFT code, r²SCAN single point with Bader charges (24 atoms, 5×5×5 k-mesh): 1.8 min on 4 vCPUs (AMD EPYC)."]}}